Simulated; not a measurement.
{"formula": "Au3F8", "space_group": "P2_1/c", "property": "magnetic ground state among collinear orders", "method": {"name": "r²SCAN+rVV10", "program": "dft", "known_error": "On insulators without a U in our tests, it told rightly whether a magnet has a net moment or is an antiferromagnet in 124 of 135, missed measured ordered moments by 0.4 μB on average, and gave an order to 9 of 22 that really have none. Its competing phases and elements may have used one too. Put on one zero, their energies agreed within 0.13 meV per atom in nine of ten, but about one magnetic run in fifty ended in another state."}, "notes": ["The moments are spins alone, and a site's is that within a sphere whose radius is about 0.4 of its atom's shortest bond.", "A label such as Au1 counts that element's sites, in the structure's order.", "The values with spin–orbit coupling rest on a further run, with no atom moved and the spins started along c. All the others leave it out.", "Without a U, the gap in r²SCAN+rVV10 of a compound with moments on an open d shell can be several times too narrow."], "caution": "Some of these results are doubtful; see the notes after them.", "values": {"magnetic_order": "ferromagnetic", "kind_of_order_is_decided_in_this_method": false, "net_moment_μB_per_formula_unit": 1.0, "magnetisation_T": 0.076, "site_moments_μB": {"Au1": 0.57, "F1": 0.08, "F2": 0.08}, "with_spin_orbit": {"sizes_of_spin_moments_μB": {"Au": {"from": 0.01, "to": 0.54}}, "net_spin_moment_μB_per_formula_unit": 0.93}, "without_it_on_the_same_k_points": {"sizes_of_spin_moments_μB": {"Au": {"from": 0.01, "to": 0.57}}, "net_spin_moment_μB_per_formula_unit": 1.0}, "list_of_orders": [{"order": "parallel spins", "energy_meV_per_magnetic_atom": 0}, {"order": "spins opposed in none of the Au1–Au1 pairs at 5.12 Å, all at 5.65 Å and half at 6.55 Å", "energy_meV_per_magnetic_atom": 0.0}, {"order": "spins opposed in all of the Au1–Au1 pairs at 5.12 Å, all at 5.65 Å and half at 6.55 Å", "energy_meV_per_magnetic_atom": 0.0}, {"order": "spins opposed in all of the Au1–Au1 pairs at 5.12 Å, none at 5.65 Å and half at 6.55 Å", "energy_meV_per_magnetic_atom": 0.2}]}, "structure": {"cell": {"a": 5.117, "b": 10.645, "c": 7.63, "beta": 132.19}, "sites": [["Au", "2a", 0, 0, 0], ["Au", "4e", 0.1346, 0.1805, 0.4523], ["F", "4e", 0.0545, 0.6553, 0.7052], ["F", "4e", 0.1832, 0.5976, 0.3599], ["F", "4e", 0.3384, 0.0223, 0.6067], ["F", "4e", 0.4178, 0.2306, 0.2468]], "relaxed_in": "r²SCAN+rVV10", "starting_structure": "a measured one from the Crystallography Open Database"}, "ground_state": {"method": "r²SCAN+rVV10", "program": "dft", "energy_above_hull_meV_per_atom": 0}, "notes_on_the_results": {"notes": ["By their coarse meshes of k-points, the list's energies can be several meV off.", "The lowest orders that were compared lie within 1 meV per magnetic atom of each other, so in this method the crystal would order only below about 10 K, if at all, unless other pairs of spins couple more strongly.", "The magnetic order is undecided, since the lowest states are too close to rank with confidence. One of them has opposed spins and no net moment, and the values are for another.", "This is the lowest state found from nine collinear starts. The list's distances and energies, per magnetic atom, are from rougher runs with fewer k-points, on the structure relaxed from parallel spins. With the full k-points, and relaxed only where that promised a gain, the best other state lies within 0.1 meV per magnetic atom of it. An order that turns over less often, as with two layers up and two down, lies closer to parallel spins, at 0.0 meV per magnetic atom with the full k-points, but isn't counted as the best other state. The gap depends on the order: in r²SCAN+rVV10 and on the same k-points, another state, with opposed spins and no net moment, has a gap that is 0.07 eV wider. The list leaves out further states, from +0.2 up. The atoms that count as magnetic here are 1/3 of the Au."]}}